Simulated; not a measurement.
{"step": "Rh(EtCp)(CO)* → Rh(CO)* + (EtCp)*", "abbreviations": {"EtCp": "ethylcyclopentadienyl, C7H9"}, "face": "Rh(111)", "about": "Part of a network of reactions for the thermal atomic layer deposition of Rh on itself. The slab was cut from the crystal at rev-vdW-DF2's lattice (a = 3.811 Å), and is 6.6 Å thick, with its lowest 50% of atoms held. In rev-vdW-DF2's tests of this slab with Cl, CO and an adatom, a finer k-mesh than the energies' moved an energy of adsorption by up to 0.01 eV (0.6%), a wider cell (where the site was the same) by 0.04 eV (2.1%), and more held layers by 0.06 eV (3.0%), where the percentages are of those energies' mean size. The clean slab has no moment in rev-vdW-DF2, but r²SCAN+rVV10 has a magnetic state that is 3 meV an atom lower, which isn't used.", "method": "Plane-wave PAW DFT in our DFT code. rev-vdW-DF2 made the structures and vibrations, from starts that learned potentials proposed, and r²SCAN+rVV10, optB88-vdW and RPBE are single points on those structures. optB88-vdW is close kin to rev-vdW-DF2, so their agreement shows little, and RPBE has no dispersion, so it binds large fragments too weakly. A star marks what is adsorbed. Each fragment is alone in its cell on a clean face, where a film that grows is crowded and rough. Energies are electronic, with no zero-point energy unless they say so. The slab is Rh100, with its lowest 50 atoms held, in a cell of 1.57 nm² by 25 Å, with a dipole correction. Its k-mesh is 2×2 shifted for structures and 3×3 for energies, which are extrapolated from a Gaussian smearing of 0.2 eV. Each energy had a search for lower electronic states. rev-vdW-DF2's also tested for a magnet, and the other methods have spin only where it found one. Wavenumbers are with the slab held still, so by the reduced mass the stretch of a bond to one of its atoms is too low, by up to about half where that atom is much the lighter. Reactants and products are each at their lowest found, and apart, from runs that aren't among those timed here. Atoms count as bonded within 1.22 times the sum of their covalent radii plus 0.1 Å, and hollows of different stacking aren't told apart.", "search": "The learned potential PET-MAD began 32 scans, and refined the lowest, which it also tried at 24 other places. Another learned potential climbed from 32 copies of the lowest tops. DFT tried 2 of the lowest paths, and a lower one may exist. Moves between sites and conformers are taken to be faster than the step. One calculator jumped between all these structures, which is the likely cause of any warning on its trajectory's energy.", "known_errors": ["Against 15 barriers of small molecules on Ru, Rh, Ir and NiAl, derived from measurements (three are those of functionals that match molecular beams, one of them RPBE), the mean absolute error was 0.41 eV (46% of the mean size) in rev-vdW-DF2, 0.50 (55%) in r²SCAN+rVV10, 0.35 (39%) in optB88-vdW and 0.16 (18%) in RPBE. On average rev-vdW-DF2 put the 7 from the gas 0.56 eV (77%) too low, the 5 splittings on the surface 0.29 eV (31%) too low and the 3 recombinations 0.28 eV (22%) too high. In rev-vdW-DF2, 29 differences between them of over 0.2 eV (0.87 on average) were 58% off, and 86% had the right sign. So rev-vdW-DF2 missed our pass mark (0.2 eV and 25%, with differences under 50% off and 85% right in sign). RPBE met it. Trends between faces are barely tested. No measured case had a halogen, a precursor or a large ligand, or was on Mo or a silicide.", "In all 26 whole reactions that were checked against tabulated enthalpies (of metal halides, carbonyls and RuO₄), all four methods put the way from the gaseous precursor to the film too far uphill, by a mean 1.6 to 1.9 eV a molecule (47% to 57% of the mean size). Their spread doesn't show this error, and how it's shared among the steps is unknown.", "A random 162 steps were searched again on PET-MAD alone, about three times as hard and from another seed. In rev-vdW-DF2 its top was over 0.1 eV lower (about 14% of a typical barrier) in 24, and that much higher in 11. Only 10 of the lower ones were converged saddles that lead to the products, and those were at most 0.5 eV lower.", "As a test of the program alone, VASP made r²SCAN+rVV10 single points on the same structures for 1099 steps of smaller fragments without spin. Its barriers differed from our DFT code's by a mean 0.004 eV (0.6% of their mean size), and by at most 0.03."], "outcome": "The top is a saddle that was converged on DFT's forces, with a negative curvature along its mode. DFT relaxations from its two sides gave the structures before and after it. Those could stop at 0.05 eV/Å, so either may be a shelf and no true minimum. It's the highest point of a path of several stages, not all of which DFT followed. The reactants are still whole on both sides of this saddle, so it only changes how they're bound. A further search went on from there towards the products, and its top lies 0.14 eV lower in rev-vdW-DF2.", "top_above_the_reactants_eV": {"rev-vdW-DF2": 0.64, "r²SCAN+rVV10": 0.67, "optB88-vdW": 0.65, "RPBE": 0.82, "range": "0.18 eV, 26% of their mean size (0.03 eV without RPBE)"}, "reaction_energy_eV": {"rev-vdW-DF2": -0.03, "r²SCAN+rVV10": -0.14, "optB88-vdW": 0.06, "RPBE": 0.48, "range": "0.62 eV, 349% of their mean size (0.20 eV without RPBE)", "signs": "differ"}, "rates": {"about": "By transition-state theory, at kT/h over the highest in free energy of the top and the two sides, with no tunnelling, diffusion or count of equivalent paths. Where two fragments meet, a constant is per site, and is to be multiplied by both coverages. The adsorbate's atoms vibrate harmonically on a rigid slab, with imaginary modes and those under 50 cm⁻¹ raised to that, which understates the entropy of what is loosely bound.", "°C": [200, 300, 400], "forward": {"rev-vdW-DF2_zero_point_change_to_the_top_eV": -0.08, "rev-vdW-DF2_prefactor_over_the_top_at_300_°C_per_s": "4.0e+12", "log10_rate_constant_per_s": {"rev-vdW-DF2": [6.6, 7.7, 8.4], "r²SCAN+rVV10": [6.2, 7.4, 8.2], "optB88-vdW": [6.5, 7.6, 8.4], "RPBE": [4.6, 6.1, 7.1], "range": [2.0, 1.6, 1.3], "range_without_RPBE": [0.4, 0.3, 0.2]}}, "backward": {"rev-vdW-DF2_zero_point_change_to_the_top_eV": -0.01, "rev-vdW-DF2_prefactor_over_the_top_at_300_°C_per_s": "1.7e+13", "log10_rate_constant_per_s": {"rev-vdW-DF2": [6.2, 7.4, 8.3], "r²SCAN+rVV10": [4.7, 6.2, 7.3], "optB88-vdW": [7.0, 8.1, 8.9], "RPBE": [9.6, 10.3, 10.8], "range": [4.9, 4.1, 3.5], "range_without_RPBE": [2.3, 1.9, 1.6]}}}, "in_rev-vdW-DF2": {"apart": {"Rh(EtCp)(CO)*": "Rh to 3 Rh; C to 1 Rh", "Rh(CO)*": "Rh to 3 Rh; C to 1 Rh", "(EtCp)*": "C to 1 Rh (×5)"}, "along_the_path": {"before": {"eV_against_the_top_on_the_structures_mesh": -0.58, "parting_Rh1–C10_Å": 2.25, "bonded": "Rh to 3 Rh; C to 1 Rh"}, "top": {"eV_against_the_top_on_the_structures_mesh": 0.0, "parting_Rh1–C10_Å": 2.14, "bonded": "Rh to 4 Rh; C to 1 Rh (×2)"}, "after": {"eV_against_the_top_on_the_structures_mesh": -0.16, "parting_Rh1–C10_Å": 2.12, "bonded": "Rh to 4 Rh; C to 1 Rh (×3)"}}, "at_the_top": {"bonds_to_the_slab_Å": {"Rh1–Rh(s)": [2.47, 2.52, 2.75, 3.09], "C16–Rh(s)": [2.22], "C18–Rh(s)": [2.02]}, "own_bonds_Å": {"C2–C6": 1.53, "Rh1–C9": 2.25, "C6–C9": 1.5, "Rh1–C10": 2.14, "C9–C10": 1.44, "Rh1–C12": 2.38, "C10–C12": 1.44, "C12–C14": 1.42, "C9–C16": 1.48, "C14–C16": 1.46, "Rh1–C18": 1.97, "C18–O19": 1.18}, "bader_charge_e": -0.06, "bader_charges_e": {"Rh1": 0.28, "C2": 0.03, "C6": 0.06, "C9": -0.08, "C10": -0.1, "C12": -0.07, "C14": -0.08, "C16": -0.12, "C18": 0.82, "O19": -1.09}, "work_function_eV": {"clean": 5.42, "with_it": 4.86}, "d_band_centre_of_the_bonded_atoms_when_clean_eV": -1.77, "largest_move_of_a_slab_atom_Å": 0.24, "wavenumbers_cm-1": "70i 43 51 57 70 92 108 127 157 171 208 220 224 308 349 380 407 422 435 549 585 611 664 714 762 777 796 847 861 944 962 1004 1014 1026 1034 1164 1181 1219 1271 1285 1323 1342 1359 1401 1409 1444 1448 1795 2784 2941 2961 2965 2975 3006 3017 3116 3135", "structure_Å": "Rh1 0.00 0.00 1.97; C2 4.10 -0.34 4.16; H3 4.68 0.36 3.54; H4 4.74 -1.20 4.37; H5 3.86 0.16 5.11; C6 2.82 -0.79 3.44; H7 3.11 -1.27 2.47; H8 2.31 -1.57 4.02; C9 1.88 0.34 3.16; C10 0.68 0.65 3.88; H11 0.26 0.08 4.71; C12 0.18 1.91 3.38; H13 -0.73 2.40 3.71; C14 1.18 2.49 2.55; H15 1.26 3.57 2.35; C16 2.24 1.52 2.35; H17 3.29 1.86 2.33; C18 -1.63 -1.07 2.24; O19 -2.23 -1.52 3.16; Rh(s) -1.81 -1.12 0.24; Rh(s) 0.93 -1.25 -0.02; Rh(s) -0.54 1.30 -0.07; Rh(s) 2.20 1.18 0.16"}}, "notes": ["Whatever has over nine atoms other than H is in a wider cell than the rest. Each energy is taken against its own cell's clean slab."], "run_times": ["a search for a fragment's poses with the learned potential PET-MAD (119 atoms): 3,296 s on 16 vCPUs (Intel Xeon).", "a search for a step's saddles with the learned potential PET-MAD, 2 runs (119 atoms): 3,464 to 3,759 s each on 16 vCPUs (AMD EPYC, Intel Xeon).", "rev-vdW-DF2 search for a saddle and its ends in our DFT code, with the learned potential PET-MAD choosing the steps, 2 runs (119 atoms): 4,114 to 5,099 s each on 16 vCPUs (Intel Xeon).", "rev-vdW-DF2 relaxation of a slab in our DFT code (100 atoms): 59 s on 16 vCPUs (AMD EPYC).", "rev-vdW-DF2 single point on a slab in our DFT code, with a search for lower electronic states, 3 runs (100 to 119 atoms): 37 to 899 s each on 16 vCPUs (AMD EPYC).", "r²SCAN+rVV10 single point on a slab in our DFT code, with a search for lower electronic states, 2 runs (100 to 119 atoms): 352 to 418 s each on 16 vCPUs (AMD EPYC).", "optB88-vdW single point on a slab in our DFT code, with a search for lower electronic states, 2 runs (100 to 119 atoms): 75 to 455 s each on 16 vCPUs (AMD EPYC, Intel Xeon).", "RPBE single point on a slab in our DFT code, with a search for lower electronic states, 2 runs (100 to 119 atoms): 57 to 330 s each on 16 vCPUs (AMD EPYC, Intel Xeon).", "searches for saddles and their ends with a learned potential, and not DFT (119 atoms): 13 s on one shared H100.", "rev-vdW-DF2 force constants of an adsorbate by finite differences in our DFT code, 4 runs (119 atoms): 1,458 to 3,002 s each on 16 vCPUs (AMD EPYC, Intel Xeon)."]}